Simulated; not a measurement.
{"formula": "CrAu4", "space_group": "I4/m", "property": "surface energy and work function", "of": {"face": "(1 0 1)", "termination": "half a plane of Cr, with Au at 0.71 Å beneath it as cut"}, "method": {"name": "r²SCAN on a slab", "program": "dft", "known_error": "In our r²SCAN tests on four faces of Fe and Ni, work functions were 0.25 to 1.0 eV too low, and Fe's mean surface energy matched measurement; other magnets' are untested."}, "notes": ["The slab was started in the crystal's magnetic order, and no other was tried at the face.", "The surface stress is rough: in our test on one face of a metal, it went from 0.8 to 1.9 N/m with the mesh and the thickness.", "The moments are sizes, for each element's outermost atoms, however deep those lie. Each is within a sphere whose radius is about 0.4 of its atom's shortest bond, so a change in that bond at the face changes the value by that alone.", "The cut leaves half of one plane on each side, and a face that ends in a whole plane can have very different values.", "The cut breaks 28.5 Au–Au (2.86 to 2.93 Å) and 24.4 Cr–Au (2.87 to 2.89 Å) bonds per nm², for the two new faces together.", "The slab is bare and stoichiometric. A learned potential (PET-OMat) chose its cut and starting positions, from which r²SCAN relaxed it. A reconstruction may have been missed, and no other thickness was tried.", "The values leave out spin–orbit coupling.", "The remaining notes are on the crystal's structure and ground state.", "r²SCAN can give a metal moments that are too large, or that the real one lacks, and can choose the wrong order."], "values": {"surface_energy_J_per_m2": 1.27, "work_function_eV": 4.35, "tensile_surface_stress_averaged_over_directions_N_per_m": 1.0, "outer_atoms_move_out_from_slab_middle_A": {"Cr": -0.32}, "moment_within_spheres_of_topmost_atoms_μB": {"Cr": 3.9}, "their_moment_within_spheres_in_the_crystal_μB": {"Cr": 3.78}}, "structure": {"cell": {"a": 6.432, "c": 4.124}, "sites": [["Cr", "2a", 0, 0, 0], ["Au", "8h", 0.203, 0.397, 0]], "relaxed_in": "r²SCAN", "starting_structure": "a calculated one from the Materials Project", "slab": {"atoms": 40, "thickness_A": 13.9, "surface_cell": {"a": 6.43, "b": 7.64, "gamma": 90.0}}}, "ground_state": {"method": "r²SCAN", "program": "dft", "energy_above_hull_meV_per_atom": 0, "magnetic_order": "antiferromagnetic"}, "notes_on_the_results": {"notes": ["Another cut of this face gives 1.3 J/m²."]}, "run_times": {"this_property": ["The learned potential PET-OMat, first guess at the structure, which DFT may not use (10 atoms): 8 s on 4 vCPUs (Intel Xeon).", "The learned potential PET-OMat, screening and relaxations of candidate slabs, 3 runs (at most 96 atoms): from 40 s (1 face) to 1.9 min (15 faces) on 16 vCPUs, summing to 3.3 min.", "r²SCAN relaxation in a fixed cell, 4 runs (spin-polarised, cell with vacuum): from 2.8 min (30 atoms, 36 k-points, 4 steps) to 43 min (40 atoms, 30 k-points, 5 steps) on 16 vCPUs, summing to 67 min.", "r²SCAN single point, 3 runs (spin-polarised, cell with vacuum): from 9.2 min to 17 min (both of those: 40 atoms, 72 k-points) on 32 vCPUs, summing to 38 min.", "r²SCAN single point, 4 runs (spin-polarised): from 39 s (10 atoms, 1,260 k-points) to 3.1 min (10 atoms, 1,344 k-points) on 16 vCPUs, summing to 7.1 min.", "Together these used 41 vCPU-hours.", "These runs were for 4 cuts of its faces together."]}}